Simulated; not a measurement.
{"formula": "La4ON3", "space_group": "Cmmm", "property": "electric field gradients and quadrupole couplings", "method": {"name": "r²SCAN", "program": "dft", "known_error": "In our tests on 74 crystals, 83 quadrupole couplings of various elements lay typically 10% from the measured ones, and within 25% four times in five, though small ones can be far off."}, "notes": ["The gradients are for atoms at rest. Vzz is the tensor's principal value of largest size. A coupling is the size of eQVzz/h, for the isotope's tabulated quadrupole moment Q (Stone, IAEA, INDC(NDS)-0833, 2021). A site's number counts its element's sites in the structure's order."], "caution": "Some of these results are doubtful; see the notes after them.", "structure": {"cell": {"a": 7.446, "b": 10.503, "c": 3.722}, "sites": [["La", "4g", 0.2457, 0, 0], ["La", "4j", 0, 0.249, 0.5], ["O", "2c", 0.5, 0, 0.5], ["N", "2d", 0, 0, 0.5], ["N", "4e", 0.25, 0.25, 0]], "relaxed_in": "r²SCAN", "starting_structure": "a calculated one from the Alexandria database"}, "values": {"sites": {"La1": {"Vzz_1e21_V_per_m2": -8.75, "asymmetry": 0.09, "isotope": "139La", "quadrupole_coupling_size_MHz": 43.6, "highest_NQR_line_MHz": 9.34}, "La2": {"Vzz_1e21_V_per_m2": 7.78, "asymmetry": 0.01, "isotope": "139La", "quadrupole_coupling_size_MHz": 38.8, "highest_NQR_line_MHz": 8.31}, "O": {"Vzz_1e21_V_per_m2": -0.51, "asymmetry": 0.57, "isotope": "17O", "quadrupole_coupling_size_MHz": 0.314, "highest_NQR_line_MHz": 0.089}, "N1": {"Vzz_1e21_V_per_m2": -0.22, "asymmetry": 0.94, "Vzz_axis": "along b (towards a neighbouring La)", "isotope": "14N", "quadrupole_coupling_size_MHz": 0.108, "highest_NQR_line_MHz": 0.107}, "N2": {"Vzz_1e21_V_per_m2": 0.23, "asymmetry": 0.36, "Vzz_axis": "at 30° to its shortest bond (to La)", "isotope": "14N", "quadrupole_coupling_size_MHz": 0.114, "highest_NQR_line_MHz": 0.096}}}, "ground_state": {"method": "r²SCAN", "program": "dft", "energy_above_hull_meV_per_atom": 0, "magnetic_order": "none"}, "notes_on_the_results": {"notes": ["By Löwdin's projections, N1's p orbital along the axis of Vzz holds 1.38 electrons, and the two across it 1.38 each on average; N2's p orbital along the axis of Vzz holds 1.38 electrons, and the two across it 1.38 each on average. These counts move charge from anions to cations, so they compare only between sites with like neighbours, and to about 0.03 electron. In our tests an imbalance of under 0.2 electron followed the gradient poorly.", "At La1, La2 and O, a coarser mesh of k-points may change the gradient by up to a quarter, or by 0.04 × 10²¹ V/m² where it is small.", "Where the asymmetry is near 1, Vzz's sign and axis say little."]}, "run_times": {"this_property": ["r²SCAN single point with electric field gradients, 2 runs (8 atoms): 12 s (1,296 k-points) and 19 s (2,662 k-points) on 16 vCPUs (AMD EPYC).", "r²SCAN single point (8 atoms, 600 k-points): 26 s on 4 vCPUs (AMD EPYC).", "Together these used 10 vCPU-minutes."]}}